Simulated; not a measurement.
{"formula": "ZnRuO4", "space_group": "P2/c", "property": "refractive index and optical absorption", "method": {"name": "r²SCAN by independent particles, moved to HSE06's gap, without excitons, local fields, phonons or spin–orbit coupling", "program": "dft", "known_error": "We have no test on magnets, and in our tests on 54 other crystals with direct gaps over 1.2 eV, it missed the refractive index measured below the gap by 3% on average."}, "notes": ["The onsets share the error of HSE06's gap. In our one test on a magnet of a 4d or 5d metal HSE06's gap was about 2 eV wider than the measured one, and in 44 magnetic insulators of 3d metals it missed by 0.7 eV on average.", "The remaining notes are on the crystal's structure and ground state.", "r²SCAN can choose the wrong magnetic order, or give one to a crystal that really has none."], "caution": "Some of these results are doubtful; see the notes after them.", "values": {"refractive_index_at_long_wavelengths": 3.7, "electronic_permittivity": 13.7, "refractive_index_at_589_nm": 3.73, "refractive_index_at_589_nm_by_polarisation": {"at 6° from b": 2.78, "at 11° from a": 3.07, "at 12° from c": 4.96}, "birefringence_at_long_wavelengths": 0.463, "birefringence_at_589_nm": 2.18, "abbe_number": null, "onset_of_direct_absorption_at_1_per_μm_eV": 1.28, "onset_above_band_gap_eV": 0.1, "onset_of_direct_absorption_at_10_per_μm_eV": 1.32, "direct_absorption_at_589_nm_per_μm": 37, "efficiency_of_an_ideal_solar_cell_0.5_μm_thick_by_direct_absorption_percent": 29.7}, "structure": {"cell": {"a": 4.575, "b": 5.546, "c": 5.027, "beta": 92.31}, "sites": [["Zn", "2e", 0, 0.1709, 0.25], ["Ru", "2f", 0.5, 0.6625, 0.25], ["O", "4g", 0.2374, 0.1314, 0.6033], ["O", "4g", 0.2838, 0.3869, 0.0706]], "relaxed_in": "r²SCAN", "starting_structure": "a calculated one from the Open Quantum Materials Database"}, "ground_state": {"method": "r²SCAN", "program": "dft", "energy_above_hull_meV_per_atom": 45, "magnetic_order": "antiferromagnetic"}, "notes_on_the_results": {"notes": ["Every transition is moved up by 1.11 eV, which makes the least direct gap 1.28 eV, as in HSE06. The band gap in HSE06 is 1.18 eV, and without phonons nothing is absorbed between the two.", "The transition across r²SCAN's least direct gap is weak: its Kane energy 2|p|²/m is 0.10 eV, as a mean over polarisations. No transition at that point up to 3.0 eV higher has a mean Kane energy of 1 eV. But absorption is strong just above that gap, so the transition across the least direct gap doesn't describe the edge.", "Some polarisation reaches 1 per μm at 1.28 eV, and at 1.37 eV all of them do, a spread of 0.09 eV. The first polarisation lies at 39° from a and the last at 52° from a, 90° apart.", "Up to 8 eV, the mean ε₂, smoothed, has peaks of 19 at 1.5 eV, 12 at 2.5 eV and 10 at 3.3 eV.", "Light of 589 nm lies above the direct gap, so the index there is the real part of a complex one, which we haven't tested and which can change fast with the wavelength. The mean index doesn't rise from 656 nm to 486, where it is 3.17 and 3.00, so it has no Abbe number.", "Sunlight (AM1.5G) offers 40.9 mA/cm² above the band gap of 1.18 eV, of which a film 500 nm thick on a mirror, with no reflection at its front, absorbs 36.4 by direct transitions. With only the radiative loss of a perfect absorber with that gap, a film's efficiency would be 29.7%. That is as uncertain as the absorption near the edge.", "The shift exceeds the gap that it corrects, so the strength of the absorption near the edge is uncertain. Where that absorption is strong, the index is uncertain too, even at long wavelengths. In a magnet one shift for all transitions is crude, and those within an ion's own shell, which colour many such crystals, are missing. Its magnetic order, with its orbitals, has less symmetry than the given structure, and so adds to any difference between polarisations. Domains, or warmth, would average that part out.", "HSE06 can hold up moments and open a false gap in a compound of a 4d or 5d metal that is really a metal, as many ruthenates and molybdates are.", "The remaining notes are on the crystal's structure and ground state.", "In its magnetic order, a distortion strains the crystal by up to 0.2% and shifts atoms by up to 0.01 Å, which is averaged out in the structure that is given.", "Without a U, the gap in r²SCAN of a compound with moments on an open d shell can be several times too narrow.", "The ground state leaves out spin–orbit coupling, which is strong on Ru, and can change or remove the moments, and with them the order and any gap."]}, "run_times": {"this_property": ["HSE06 single point with band energies (24 atoms, 24 k-points, bands at 8 k-points, spin-polarised): 61 s on 16 vCPUs (AMD EPYC).", "r²SCAN single point with independent-particle optics, 2 runs (24 atoms, 192 k-points, spin-polarised): 1.7 min (1 k-point for the optics, 48 empty bands) and 20 min (81 empty bands) on 16 vCPUs (AMD EPYC).", "Together these used 6.2 vCPU-hours."]}}